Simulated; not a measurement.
{"formula": "PbO", "space_group": "Pbcm", "property": "point defect", "of": {"defect": "F on O's site"}, "method": {"name": "r²SCAN+rVV10 supercell at one k-point, searched from several starting structures in PBEsol, corrected for its size, and set against HSE06's band edges", "program": "VASP 6.6.1, with our DFT code for the band edges and the permittivity, and pydefect 0.10.1 for the correction", "known_error": "Twenty donors' levels were 0.15 eV from measured ones on average, but the seven deeper than 0.1 eV were 0.4 off and the worst 1.4; formation energies were 0.5 eV off for Schottky and Frenkel pairs, nearly all in halides, and a like calculation of neutral oxygen vacancies was 0.8 eV off."}, "notes": ["The remaining notes are on the crystal's structure and ground state.", "The crystal's relaxation began in space group Pca2_1 with 8 atoms in the primitive cell, and ended within 0.03 Å of the higher symmetry of space group Pbcm.", "The gap in r²SCAN+rVV10 is typically 20 to 30% too narrow, by our tests.", "With spin–orbit coupling a gap in r²SCAN+rVV10 is usually too narrow, so it needn't be nearer the real one than the gap without."], "caution": "Some of these results are doubtful; see the notes after them.", "structure": {"cell": {"a": 5.93, "b": 5.508, "c": 4.706}, "sites": [["Pb", "4d", 0.2298, 0.0109, 0.25], ["O", "4d", 0.1329, 0.407, 0.25]], "relaxed_in": "r²SCAN+rVV10", "starting_structure": "a calculated one from the Materials Project"}, "values": {"host_band_gap_eV": 2.96, "stable_charges": [1, -1], "further_charges_may_be_stable": true, "transition_levels": [{"charges": "+1/-1", "above_valence_band_eV": 2.92, "below_conduction_band_eV": 0.04}], "formation_energy_with_fermi_level_at_valence_band_top_eV": {"+1": -1.8, "-1": 4.03}, "formation_energy_with_fermi_level_in_mid_gap_eV": -0.32, "growth_for_these_energies": {"favours_the_defect": "most", "chemical_potentials_from_elements_at_0_K_eV": {"F": -3.89, "O": -2.53}, "in_equilibrium_with": ["elemental Pb", "solid Pb₂OF₂ from the Materials Project"]}}, "ground_state": {"method": "r²SCAN+rVV10", "program": "our DFT code", "energy_above_hull_meV_per_atom": 0, "magnetic_order": "none"}, "notes_on_the_results": {"notes": ["Charges from +1 to −1 were calculated, in a supercell of 64 atoms whose images lie 11.1 Å apart. There, at one mean-value k-point, away from Γ, VASP relaxed twelve defect structures with PBEsol, and then, with r²SCAN+rVV10, the best at each charge that the defect held. A relaxation stops, often at its first step in the second functional, once it is predicted to gain under 4 meV more in the first or 8 meV in the second, and that gain is counted. One that runs out of steps may have up to 50 meV left. The size correction (after Kumagai and Oba) uses a static permittivity of 9 to over 200 by axis.", "Aligned by the mean electrostatic potential, HSE06's valence-band top lies 0.39 eV below r²SCAN+rVV10's, and its conduction-band bottom 0.15 eV above r²SCAN+rVV10's, whose gap is 2.42 eV with the supercell's settings. These values leave out spin–orbit coupling, which narrows the ground state's gap by 0.12 eV. Unless it is said below, a deep level stays put while those edges move, so its depth changes by that edge's shift.", "The level (+1/−1) takes more than one electron at once, but there the charge 0 lies 0.02 eV higher with its electron self-trapped (and its self-interaction taken out), so near that a negative U isn't shown.", "At a charge of +1, it has 4 Pb at 2.33 to 2.61 Å, where O had 4 Pb at 2.23 to 2.46 Å. At a charge of −1, it has 3 Pb at 2.40 to 2.58 Å, where O had 4 Pb at 2.23 to 2.46 Å (of which 3 Pb are now 2.95 to 3.30 Å away), and lies 1.8 Å off the site.", "These further numbers aren't settled. The distortion that traps the electron costs 0.86 eV, so that its light would peak at 2.07 eV.", "With the Fermi level at the valence-band top, the formation energy is 1.14 eV at a charge of 0. By these runs that charge is never stable.", "F₂ and O₂ are taken as no richer than at 1000 K and 1 bar, and all else is at 0 K. With the Fermi level less than 1.80 eV above the valence-band top its energy is below zero, so it would form until it had pushed the Fermi level back.", "The level (+1/−1) lies so near the conduction-band bottom that the charge −1 may not be stable. Only the nearest neighbours are listed, so longer bonds may be left out. In such a compound of Pb, HSE06's gap may be too wide as well as too narrow, and the levels' depths err with it. The edges' error also passes into the formation energies of charged states, and of those with a shallow or localised carrier."]}, "run_times": {"this_property": ["Our DFT code, r²SCAN single point, 2 runs (8 atoms): 5 s (72 k-points) and 8 s (240 k-points) on 4 vCPUs (AMD EPYC 9R45).", "Our DFT code, r²SCAN single point with band energies, 4 runs (8 atoms): from 6 s (72 k-points, bands at 15 k-points) to 11 s (72 k-points, bands at 91 k-points) on 4 vCPUs, summing to 37 s.", "Our DFT code, r²SCAN single point with band energies (8 atoms, 72 k-points, bands at 49 k-points): 4 s on 16 vCPUs (AMD EPYC).", "Our DFT code, HSE06 single point with band energies (8 atoms, 64 k-points, bands at 5 k-points): 53 s on 16 vCPUs (AMD EPYC).", "Our DFT code, r²SCAN DFPT Γ-point phonons, permittivity and Born charges with their ground state (8 atoms, 96 k-points, further k-points of its own for the field's response): 1.8 min on 4 vCPUs (Intel Xeon Platinum 8375C).", "Our DFT code, r²SCAN DFPT Γ-point phonons with their ground state (8 atoms, 384 k-points): 72 s on 4 vCPUs (AMD EPYC 9R45).", "pydefect, finite-size charge corrections, 16 runs: 2 to 4 s each on 4 vCPUs, summing to 45 s.", "Its runs, timed or not, include those on the perfect crystal, and any on an element, but not those behind its hull of competing phases."]}}